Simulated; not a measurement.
{"formula": "NbVO4", "space_group": "I4_1md", "property": "refractive index and optical absorption", "method": {"name": "r²SCAN+U by independent particles, moved to HSE06's gap, without excitons, local fields, phonons or spin–orbit coupling", "program": "dft", "known_error": "We have no test on magnets, and in our tests on 54 other crystals with direct gaps over 1.2 eV, it missed the refractive index measured below the gap by 3% on average."}, "notes": ["HSE06 can hold up moments and open a false gap in a compound that is really a metal, as many with one d electron or a mixed valence are.", "The onsets share the error of HSE06's gap. In our tests on seven magnetic oxides of Ti or V, HSE06's gap was 0.9 to 2.2 eV wider than the measured one.", "Coordinates of k are in the reciprocal axes of the conventional cell.", "The remaining notes are on the crystal's structure and ground state.", "In our tests on oxides, the gap in r²SCAN with a U missed measured ones by 0.5 eV on average, and was about as often too wide as too narrow.", "r²SCAN+U can choose the wrong magnetic order, or give one to a crystal that really has none."], "caution": "Some of these results are doubtful; see the notes after them.", "values": {"refractive_index_at_long_wavelengths": 2.41, "electronic_permittivity": 5.79, "refractive_index_at_589_nm": 2.61, "refractive_index_at_589_nm_by_polarisation": {"across c": 2.63, "along c": 2.56}, "birefringence_at_long_wavelengths": 0.017, "birefringence_at_589_nm": 0.072, "abbe_number": null, "onset_of_direct_absorption_at_1_per_μm_eV": 2.44, "onset_above_band_gap_eV": 0.06, "onset_of_direct_absorption_at_10_per_μm_eV": 2.7, "direct_absorption_at_589_nm_per_μm": 0, "efficiency_of_an_ideal_solar_cell_0.5_μm_thick_by_direct_absorption_percent": 13.2}, "structure": {"cell": {"a": 6.623, "c": 6.069}, "sites": [["Nb", "4a", 0, 0, 0], ["V", "4a", 0, 0, 0.4876], ["O", "8b", 0, 0.2984, 0.4789], ["O", "8b", 0, 0.3019, 0.99]], "relaxed_in": "r²SCAN+U (U = 1 eV on V)", "starting_structure": "a guess, made by putting other elements into another crystal's structure, and relaxing or resizing it with learned potentials"}, "ground_state": {"method": "r²SCAN+U", "program": "dft", "energy_above_hull_meV_per_atom": 5, "magnetic_order": "ferromagnetic"}, "notes_on_the_results": {"notes": ["Every transition is moved up by 1.28 eV, which makes the least direct gap 2.44 eV, as in HSE06. The band gap in HSE06 is 2.39 eV, and without phonons nothing is absorbed between the two.", "The transition across r²SCAN+U's least direct gap, at a point near k = (0.46, 0, 0.04), is forbidden or nearly so: its Kane energy 2|p|²/m is under 0.01 eV. No transition at that point up to 3.0 eV higher has a mean Kane energy of 1 eV.", "Some polarisation reaches 1 per μm at 2.44 eV, and at 2.59 eV all of them do, a spread of 0.15 eV. By axis, it is first reached at 2.44 eV across c and 2.59 eV along c.", "Up to 9 eV, the mean ε₂, smoothed, has peaks of 3.4 at 2.9 eV, 2.6 at 4.0 eV and 6.8 at 5.5 eV.", "The mean index rises by 0.2906 from 656 to 486 nm, for an Abbe number of 5.5, which doesn't count, since the crystal absorbs at or near those wavelengths.", "Sunlight (AM1.5G) offers 7.7 mA/cm² above the band gap of 2.39 eV, of which a film 500 nm thick on a mirror, with no reflection at its front, absorbs 6.9. With only the radiative loss of a perfect absorber with that gap, a film's efficiency would be 13.2%. That is as uncertain as the absorption near the edge.", "The shift exceeds the gap that it corrects, so the strength of the absorption near the edge is uncertain. Where that absorption is strong, the index is uncertain too, even at long wavelengths. In a magnet one shift for all transitions is crude, and those within an ion's own shell, which colour many such crystals, are missing.", "The remaining notes are on the crystal's structure and ground state.", "The crystal lies 5 meV per atom above another structure of this formula, one from OQMD in space group C2/m."]}, "run_times": {"this_property": ["HSE06 single point with band energies (12 atoms, 4×4×4 k-mesh, bands at 8 k-points, spin-polarised): 3.2 min on 16 vCPUs (AMD EPYC).", "r²SCAN+U single point with independent-particle optics, 2 runs (12 atoms, 360 k-points, spin-polarised): 99 s (1 k-point for the optics, 36 empty bands) and 12 min (52 empty bands) on 4 vCPUs (Intel Xeon).", "Together these used 1.8 vCPU-hours."]}}